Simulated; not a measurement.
{"formula": "Sr3MgPt3", "space_group": "Cmcm", "property": "plasma frequency and Fermi velocity", "method": {"name": "r²SCAN", "program": "The DFT code and BoltzTraP2 26.3.1", "known_error": "In our tests on 28 metals, its plasma frequencies missed the measured ones by 13% in the median and were mostly too high, most of all in the magnets Fe and FeSn, at 1.7 and 2.6 times the measured."}, "notes": ["BoltzTraP2 interpolated the bands from 1872 irreducible k-points. The sums over the Fermi surface are at 300 K, without spin–orbit coupling. The plasma frequency is Drude's, unscreened. All electrons are taken to have one mean free path λ, which isn't calculated. Correlations that make electrons heavier are left out."], "values": {"plasma_frequency_eV": 3.19, "rms_fermi_velocity_1e5_m_per_s": 4.96, "resistivity_times_mean_free_path_1e-16_ohm_m2": 25.5, "lowest_plasma_frequency_eV": 2.85, "highest_plasma_frequency_eV": 3.39, "resistivity_times_mean_free_path_along_best_axis_1e-16_ohm_m2": 22.0, "resistivity_times_mean_free_path_along_worst_axis_1e-16_ohm_m2": 30.1}, "structure": {"cell": {"a": 4.416, "b": 11.098, "c": 14.503}, "sites": [["Sr", "4c", 0, 0.0049, 0.25], ["Sr", "8f", 0, 0.2864, 0.1071], ["Mg", "4a", 0, 0, 0], ["Pt", "4c", 0, 0.6984, 0.25], ["Pt", "8f", 0, 0.4229, 0.5858]], "relaxed_in": "r²SCAN", "starting_structure": "a calculated one from the Alexandria database"}, "ground_state": {"method": "r²SCAN", "program": "dft", "energy_above_hull_meV_per_atom": 1, "magnetic_order": "none"}, "notes_on_the_results": {"notes": ["The plasma frequency is 3.39 eV along c, 3.30 along a and 2.85 along b, with a root mean square of 3.19. On their own k-mesh, these sums have 0.40 states per eV and atom at the Fermi level.", "The resistivity times λ is 22.0 × 10⁻¹⁶ Ω m² along c, 25.6 along a and 30.1 along b, with a harmonic mean of 25.5."]}, "run_times": {"this_property": ["r²SCAN single point with band energies, 10 runs (14 atoms, 180 k-points): from 15 s (bands at 60 k-points) to 55 s (bands at 936 k-points) on 16 vCPUs (AMD EPYC), summing to 6.3 min.", "BoltzTraP2, band interpolation and Boltzmann transport, 5 runs (14 atoms, 8 bands): from 3 s (60 irreducible k-points) to 15 s (1,872 irreducible k-points) on 4 vCPUs, summing to 30 s.", "Together these used 1.7 vCPU-hours."]}}